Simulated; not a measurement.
{"formula": "La15MgIn4", "space_group": "P4/mmm", "property": "magnetic moments under pressure", "method": {"name": "r²SCAN, from cells of slightly less and more volume with the shape and atoms relaxed, at 0 K", "program": "dft", "known_error": "In our tests of r²SCAN on three strongly magnetic metals, the net moment's fall with pressure was within 12% of the measured one in two of them, but three times too small in YFe₂, and in 29 crystals whose d ln m/d ln V was 1 or more, another meta-GGA found no magnetic order in half, and typically differed by a factor of two in the rest."}, "notes": ["The remaining notes are on the crystal's structure and ground state.", "r²SCAN can give a metal moments that are too large, or that the real one lacks, and can choose the wrong order."], "caution": "Some of these results are doubtful; see the notes after them.", "values": {"log_moment_slope_with_log_volume": 24.3, "hydrostatic_bulk_modulus_GPa": 33.5}, "structure": {"cell": {"a": 5.093, "c": 25.378}, "sites": [["La", "1a", 0, 0, 0], ["La", "2e", 0, 0.5, 0.5], ["La", "2g", 0, 0, 0.1997], ["La", "2g", 0, 0, 0.4011], ["La", "4i", 0, 0.5, 0.102], ["La", "4i", 0, 0.5, 0.3008], ["Mg", "1c", 0.5, 0.5, 0], ["In", "2h", 0.5, 0.5, 0.2011], ["In", "2h", 0.5, 0.5, 0.4002]], "relaxed_in": "r²SCAN", "starting_structure": "a calculated one from the Alexandria database"}, "ground_state": {"method": "r²SCAN", "program": "dft", "energy_above_hull_meV_per_atom": 14, "magnetic_order": "ferrimagnetic"}, "notes_on_the_results": {"notes": ["With 2% less and more volume (steps of 0.02 in ln V), and the shape and atoms relaxed, in the same magnetic order, the pressure changes by +0.71 and −0.62 GPa, which is a bulk modulus of 33.5 GPa. Each 1% of volume changes a by 0.32% and c by 0.35%.", "The integral of the spin density's size, which is 0.16 μB per atom, changes by −48.83% when squeezed and by +48.47% when stretched, so d ln m/d ln V is 24.33. The net moment changes by −1.034 and +1.129 μB per formula unit.", "Its elastic constants give a hydrostatic bulk modulus of 35.4 GPa instead, so the modulus and any slopes are rough."]}, "run_times": {"this_property": ["r²SCAN relaxation in a fixed cell, 5 runs (20 atoms, 144 k-points, spin-polarised): from 2.8 min (2 steps) to 7.9 min (4 steps) on 16 vCPUs, summing to 28 min."]}}